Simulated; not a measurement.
{"formula": "C13H18N2O3", "space_group": "P2_1", "property": "orbital make-up of the electronic states", "method": {"name": "r²SCAN+rVV10, with Löwdin's projections of the states", "program": "our DFT code", "known_error": "In our tests on 61 crystals, our DFT code and VASP agreed within 0.05 eV on a centre and 1 point on a share nine times in ten, but another choice of orbitals often changes a share by 10 to 60% of itself, and typically moves a centre by 0.1 eV, or by 0.3 for an early metal's d and 0.7 for a metal's p."}, "notes": ["Our DFT code projects the states on free atoms' orbitals, made orthogonal by Löwdin's method, and our own script averages over energy, so counts and shares are approximate.", "A shell's centre is the mean energy of the middle 80% of its filled states, over all its element's atoms, and its marks are the means around their 10% and 90% points. Its count includes its share of the bonds, so a formally empty shell has one too.", "What a shell has below the lowest energy that is counted, as in the 2s bands of N, O and F, is left out, so its count can be short.", "Energies are from the valence-band top, and states are counted down to −12 eV. A shell may have gaps between its marks, so its centre is a mean and needn't be a level. Weight in a distant band can pull a mark far out, and the centre too.", "The shares of the highest filled and the lowest empty state are means over any states that are degenerate with them. Those within 0.3 eV can differ, since a flatter band nearby can outweigh that state.", "The rest of the states lies in shells that aren't named, such as most elements' outer s, or in no orbital, as between the atoms.", "The remaining notes are on the crystal's structure and ground state.", "In a crystal of molecules, the gap in r²SCAN+rVV10 was typically 35 to 45% narrower than by G₀W₀ in our tests."], "values": {"filled_shells": {"C 2p": {"electrons_per_atom": 2.7, "centre_eV": -5.86, "lower_mark_eV": -9.5, "upper_mark_eV": -2.2}, "H 1s": {"electrons_per_atom": 0.7, "centre_eV": -5.98, "lower_mark_eV": -9.8, "upper_mark_eV": -3.0}, "O 2p": {"electrons_per_atom": 4.2, "centre_eV": -4.9, "lower_mark_eV": -8.4, "upper_mark_eV": -1.5}, "N 2p": {"electrons_per_atom": 3.1, "centre_eV": -4.59, "lower_mark_eV": -9.2, "upper_mark_eV": -0.7}}, "shares_within_0.3_eV_of_the_valence_band_top_percent": {"C 2p": 47, "N 2p": 30, "O 2p": 13, "H 1s": 6, "the rest": 3}, "shares_within_0.3_eV_of_the_conduction_band_bottom_percent": {"C 2p": 58, "N 2p": 29, "O 2p": 3, "H 1s": 3, "the rest": 6}, "shares_of_the_highest_filled_state_percent": {"C 2p": 44, "N 2p": 33, "O 2p": 13, "H 1s": 7, "the rest": 4}, "shares_of_the_lowest_empty_state_percent": {"C 2p": 57, "N 2p": 29, "H 1s": 4, "O 2p": 3, "the rest": 7}}, "structure": {"cell": {"a": 8.935, "b": 5.925, "c": 12.529, "beta": 107.26}, "sites": [["C", "2a", 0.0636, 0, 0.2233], ["C", "2a", 0.0635, 0.8268, 0.9388], ["C", "2a", 0.0959, 0.3291, 0.1192], ["C", "2a", 0.0944, 0.4947, 0.8345], ["C", "2a", 0.133, 0.1659, 0.7391], ["C", "2a", 0.161, 0.1683, 0.2007], ["C", "2a", 0.1602, 0.6629, 0.9155], ["C", "2a", 0.1985, 0.7471, 0.55], ["C", "2a", 0.2201, 0.3918, 0.478], ["C", "2a", 0.3274, 0.1807, 0.2591], ["C", "2a", 0.3537, 0.7231, 0.6409], ["C", "2a", 0.3752, 0.35, 0.5662], ["C", "2a", 0.3848, 0.8127, 0.0484], ["H", "2a", 0.0367, 0.0756, 0.7572], ["H", "2a", 0.0936, 0.2395, 0.6554], ["H", "2a", 0.1152, 0.8737, 0.2856], ["H", "2a", 0.1107, 0.9553, 1.001], ["H", "2a", 0.1181, 0.8541, 0.5775], ["H", "2a", 0.1699, 0.4589, 0.1006], ["H", "2a", 0.1563, 0.2339, 0.453], ["H", "2a", 0.2201, 0.8251, 0.4762], ["H", "2a", 0.2289, 0.0484, 0.7457], ["H", "2a", 0.2405, 0.4696, 0.4038], ["H", "2a", 0.3366, 0.6681, 0.7207], ["H", "2a", 0.3375, 0.7998, 0.1194], ["H", "2a", 0.3544, 0.2597, 0.6373], ["H", "2a", 0.3632, 0.9832, 0.0136], ["H", "2a", 0.3891, 0.3224, 0.2355], ["H", "2a", 0.4102, 0.8886, 0.6534], ["H", "2a", 0.4527, 0.2486, 0.5325], ["H", "2a", 0.5103, 0.7808, 0.0752], ["O", "2a", 0.1228, 0.5359, 0.5198], ["O", "2a", 0.1959, 0.3353, 0.8209], ["O", "2a", 0.3165, 0.6467, 0.9657], ["N", "2a", 0.3951, 0.0359, 0.3347], ["N", "2a", 0.4524, 0.5642, 0.6043]], "relaxed_in": "r²SCAN+rVV10", "starting_structure": "a measured one from the Crystallography Open Database"}, "ground_state": {"method": "r²SCAN+rVV10", "program": "our DFT code", "energy_above_hull_meV_per_atom": 246, "magnetic_order": "none"}, "notes_on_the_results": {"notes": ["The remaining notes are on the crystal's structure and ground state.", "Its volume ends 7% smaller than in the measured structure from which it began. The calculation leaves out thermal and zero-point expansion."]}, "run_times": {"this_property": ["Our DFT code, r²SCAN+rVV10 single point with density of states (72 atoms, 45 k-points, 350-point k-mesh for the density of states): 4.2 min on 16 vCPUs (Intel Xeon)."]}}